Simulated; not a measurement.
{"formula": "Y3CoAu", "space_group": "C2/m", "property": "Bader charges", "method": {"name": "r²SCAN, with Bader's analysis of the density", "program": "our DFT code", "known_error": "In our tests on over 100 crystals, our DFT code's and VASP's mean charges of an element differed by 0.01 e in the median, and by about 0.3 e at most, in perchlorates, where our DFT code's match a calculation with all the electrons."}, "notes": ["Sites are numbered by element in the order of the structure's list, and are given only where an element's atoms differ by 0.05 e or more.", "A Bader charge is not an oxidation state: in a salt it's usually smaller, and in an alloy it also counts how the atoms share the space.", "Our own script averages the atoms' charges, and gives any maximum of the density on a bond between two like atoms of a non-metal or metalloid to those atoms.", "Electrons between the atoms, as in an electride, count as an atom's unless the density has a maximum there.", "The values leave out spin–orbit coupling.", "The remaining notes are on the crystal's structure and ground state.", "r²SCAN puts the magnetic metals Cr, Fe and Co too low in energy beside many of their compounds, so one that has been made can seem unstable, most of all where that element is among its competing phases.", "r²SCAN can give a metal moments that are too large, or that the real one lacks, and can choose the wrong order."], "caution": "The crystal's structure or ground state is in some doubt; see the notes after the results.", "values": {"mean_charges_e": {"Y": 1.36, "Co": -2.07, "Au": -2.01}, "charges_of_unlike_sites_e": {"Y1": 1.11, "Y2": 1.54, "Y3": 1.43}, "mean_basin_volumes_Å3": {"Y": 19.2, "Co": 28.4, "Au": 35.1}}, "structure": {"cell": {"a": 10.069, "b": 6.351, "c": 8.438, "beta": 116.17}, "sites": [["Y", "4i", 0.0193, 0, 0.2215], ["Y", "4i", 0.2909, 0, 0.665], ["Y", "4i", 0.3199, 0, 0.1433], ["Co", "4g", 0, 0.3215, 0], ["Au", "4h", 0, 0.2741, 0.5]], "relaxed_in": "r²SCAN", "starting_structure": "a calculated one from the Alexandria database"}, "ground_state": {"method": "r²SCAN", "program": "our DFT code", "energy_above_hull_meV_per_atom": 127, "magnetic_order": "antiferromagnetic", "kind_of_order_is_decided_in_this_method": false}, "notes_on_the_results": {"notes": ["The remaining notes are on the crystal's structure and ground state.", "The magnetic order is undecided, since the lowest states are too close to rank with confidence."]}, "run_times": {"this_property": ["Our DFT code, r²SCAN single point with Bader charges (20 atoms, 192 k-points, spin-polarised): 3.3 min on 16 vCPUs (AMD EPYC)."]}}